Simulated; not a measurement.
{"formula": "AgTeBr4", "space_group": "Cccm", "property": "band gap", "method": {"name": "HSE06, without phonons or spin–orbit coupling, but for the values that name the coupling", "program": "dft", "known_error": "In our tests HSE06 closed several narrow gaps, of up to 0.3 eV, and an optical one of 0.75 eV. A zero can also be false where the real crystal has a lower symmetry."}, "notes": ["The calculation keeps the crystal's symmetry, so it could miss a gap that needs orbitals or charges to order, or atoms to pair."], "caution": "The crystal's structure or ground state is in some doubt; see the notes after the results.", "structure": {"cell": {"a": 8.012, "b": 11.297, "c": 8.102}, "sites": [["Ag", "4a", 0, 0, 0.25], ["Te", "4e", 0.25, 0.25, 0], ["Br", "8h", 0, 0.2547, 0.25], ["Br", "8l", 0.2505, 0.0102, 0]], "relaxed_in": "r²SCAN+rVV10", "starting_structure": "a calculated one from the Alexandria database"}, "values": {"band_gap_eV": 0.0, "band_gap_with_spin_orbit_eV": 0.0}, "ground_state": {"method": "r²SCAN+rVV10", "program": "dft", "energy_above_hull_meV_per_atom": 45, "band_gap_eV": 0.0, "band_gap_with_spin_orbit_eV": 0.0, "magnetic_order": "none"}, "notes_on_the_results": {"notes": ["When HSE06 is made self-consistent with spin–orbit coupling, there is still no gap.", "The remaining notes are on the crystal's structure and ground state.", "In our runs, under 1% of the halogen-rich crystals that began from a measured structure were metals without moments. So the real crystal may distort, split its valences or take moments, and have a gap, though HSE06 seldom opened one in such a metal's own structure."]}, "run_times": {"this_property": ["HSE06 single point with band energies (12 atoms, 48 k-points, bands at 8 k-points): 46 s on 16 vCPUs (Intel Xeon).", "HSE06 single point (12 atoms, 48 k-points): 26 s on 16 vCPUs (Intel Xeon).", "r²SCAN+SOC single point with band energies (12 atoms, 72 k-points, with a search for the band edges over many further k-points): 25 s on 16 vCPUs (Intel Xeon).", "HSE06+SOC single point with band energies (12 atoms, 48 k-points, bands at 2 k-points): 2.3 min on 32 vCPUs (Intel Xeon).", "r²SCAN single point, 2 runs (12 atoms): 20 s (36 k-points) and 53 s (216 k-points) on 4 vCPUs (Intel Xeon).", "r²SCAN single point with band energies (12 atoms, 128 k-points, bands at 103 k-points): 20 s on 16 vCPUs (Intel Xeon).", "Together these used 1.8 vCPU-hours."]}}